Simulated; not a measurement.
{"formula": "K2Ni3S4", "space_group": "Fmmm", "property": "spin–orbit splittings at the band edges", "method": {"name": "r²SCAN with spin–orbit coupling", "program": "dft", "known_error": "In our tests on 11 semiconductors with no atom heavier than tellurium, r²SCAN's split-off energies were typically 5% under the measured ones (in Carrier and Wei, arXiv:cond-mat/0403409), while its gaps are usually too narrow, and its spin splittings have had only one test against measurement (Sakano et al., arXiv:1205.3005)."}, "notes": ["The bands, and so the gap, were made self-consistent with spin–orbit coupling, with no atom moved.", "The crystal has an inversion, which with time reversal keeps every level twofold, so no band's spins are split.", "Coordinates of k are in the reciprocal axes of the conventional cell."], "values": {"r²SCAN_gap_without_the_coupling_eV": 0.92, "r²SCAN_gap_with_the_coupling_eV": 0.92, "valence_top_at": "near k = (0.67, 0, 0)", "conduction_bottom_at": "near k = (0.44, 0, 1)", "valence_spin_splitting_meV": 0, "valence_spin_splitting_coefficient_α_eV_Å": 0, "conduction_spin_splitting_meV": 0, "conduction_spin_splitting_coefficient_α_eV_Å": 0}, "structure": {"cell": {"a": 5.81, "b": 9.851, "c": 13.142}, "sites": [["K", "8i", 0, 0, 0.3412], ["Ni", "4a", 0, 0, 0], ["Ni", "8e", 0.25, 0.25, 0], ["S", "16m", 0, 0.1674, 0.1099]], "relaxed_in": "r²SCAN", "starting_structure": "a calculated one from the Alexandria database"}, "ground_state": {"method": "r²SCAN", "program": "dft", "energy_above_hull_meV_per_atom": 0, "magnetic_order": "none"}, "notes_on_the_results": {"notes": ["Without the coupling, neither edge is a threefold level that lies clear of the other bands, so no split-off energy is given.", "The remaining notes are on the crystal's structure and ground state.", "At its size, the gap in r²SCAN is typically 20 to 40% too narrow, by our tests, and can be under half the real one."]}, "run_times": {"this_property": ["r²SCAN+SOC single point with band energies (9 atoms, 84 k-points, with a search for the band edges over many further k-points): 22 s on 16 vCPUs (Intel Xeon)."]}}